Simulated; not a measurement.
{"formula": "CaAg2PdF6", "space_group": "C2/m", "property": "Seebeck coefficient against doping and temperature", "of": {"carriers": "electrons"}, "method": {"name": "Boltzmann equation at a constant relaxation time, on r²SCAN's bands with spin–orbit coupling", "program": "The DFT code and BoltzTraP2 26.3.1", "known_error": "In our only tests with gaps over 1 eV in r²SCAN, on three oxides and TiCoSb, whose gaps reach 2.2 eV, it fell short of all 14 measured coefficients, typically by a third."}, "notes": ["BoltzTraP2 interpolated the bands from 150 k-points that symmetry leaves distinct, and misses further points near the edges by about 1 meV.", "Each mass is that of one parabolic band with as many electrons and the same conductivity or Seebeck coefficient. Those are of the electrons alone, and count the undoped crystal's own among them.", "The values without an axis are for grains of all orientations side by side. In so low a symmetry the axes are the conductivity's principal ones, which are found anew at each doping and temperature.", "While one sign of carrier conducts, the coefficient depends on how the relaxation time changes with energy, and not on its length. The second set of values has scattering in proportion to the density of states, which in doped crystals missed measurements by more, nearly always falling short, and sometimes had the wrong sign.", "Doping only moves the Fermi level in the static crystal's bands, which is crude at 10²¹ per cm³. Phonon drag and polarons are left out, and whether the crystal can be so doped or so heated isn't calculated.", "The remaining notes are on the crystal's structure and ground state.", "r²SCAN puts Cu's and Ag's filled d levels too high, so such a compound's gap is typically 1 to 2 eV too narrow, and can close."], "caution": "Some of these results are doubtful; see the notes after them.", "structure": {"cell": {"a": 11.314, "b": 6.111, "c": 4.307, "beta": 101.25}, "sites": [["Ag", "4i", 0.2783, 0, 0.7938], ["Ca", "2a", 0, 0, 0], ["Pd", "2d", 0, 0.5, 0.5], ["F", "4i", 0.1857, 0, 0.2806], ["F", "8j", 0.088, 0.2749, 0.7771]], "relaxed_in": "r²SCAN", "starting_structure": "a calculated one from the Alexandria database"}, "values": {"net_doping_per_cm3": [1e+18, 1e+19, 1e+20, 1e+21], "seebeck_coefficient_microvolt_per_K": {"300 K": [-814, -616, -417, -217], "600 K": [-830, -631, -432, -229], "900 K": [-746, -631, -433, -229]}, "seebeck_coefficient_with_scattering_by_density_of_states_microvolt_per_K": {"300 K": [-814, -616, -418, -221], "600 K": [-844, -645, -447, -245], "900 K": [-680, -646, -450, -248]}, "seebeck_coefficient_by_axis_microvolt_per_K": {"best conducting": {"300 K": [-814, -616, -417, -216], "600 K": [-827, -628, -430, -226], "900 K": [-823, -629, -430, -226]}, "second": {"300 K": [-809, -611, -412, -215], "600 K": [-836, -638, -439, -238], "900 K": [-555, -636, -441, -238]}, "third": {"300 K": [-834, -635, -436, -234], "600 K": [-839, -641, -442, -238], "900 K": [-559, -635, -439, -236]}}, "conductivity_over_relaxation_time_1e18_per_ohm_m_s": {"300 K": [0.002, 0.02, 0.2, 1.9], "600 K": [0.0014, 0.014, 0.14, 1.4], "900 K": [0.0011, 0.011, 0.11, 1.0]}, "conductivity_over_relaxation_time_by_axis_1e18_per_ohm_m_s": {"best conducting": {"300 K": [0.0045, 0.045, 0.45, 4.3], "600 K": [0.0032, 0.032, 0.32, 3.0], "900 K": [0.0024, 0.024, 0.24, 2.3]}, "second": {"300 K": [0.0011, 0.011, 0.11, 1.0], "600 K": [0.00081, 0.0081, 0.081, 0.78], "900 K": [0.00076, 0.0064, 0.064, 0.61]}, "third": {"300 K": [0.0003, 0.003, 0.03, 0.3], "600 K": [0.00024, 0.0024, 0.024, 0.24], "900 K": [0.00023, 0.0019, 0.019, 0.18]}}, "undoped_seebeck_coefficient_microvolt_per_K": {"900 K": 441}, "undoped_seebeck_coefficient_with_scattering_by_density_of_states_microvolt_per_K": {"900 K": 694}, "undoped_seebeck_coefficient_by_axis_microvolt_per_K": {"best conducting": {"900 K": 841}, "second": {"900 K": -814}, "third": {"900 K": 677}}, "undoped_conductivity_over_relaxation_time_1e18_per_ohm_m_s": {"900 K": 0.00051}, "undoped_conductivity_over_relaxation_time_by_axis_1e18_per_ohm_m_s": {"best conducting": {"900 K": 0.00098}, "second": {"900 K": 0.00035}, "third": {"900 K": 0.00019}}, "undoped_carriers_of_each_sign_per_cm3": {"900 K": 1.3e+17}, "fermi_level_above_the_conduction_band_bottom_eV": {"300 K": [-0.2, -0.14, -0.08, -0.01], "600 K": [-0.43, -0.31, -0.2, -0.07], "900 K": [-0.67, -0.5, -0.32, -0.13]}, "conductivity_mass_in_electron_masses": {"300 K": [14, 14, 14, 15], "600 K": [20, 20, 20, 21], "900 K": [26, 26, 26, 28]}, "seebeck_mass_in_electron_masses": {"300 K": [12, 12, 12, 11], "600 K": [6.7, 6.7, 6.7, 6.2], "900 K": [4.5, 4.5, 4.5, 4.1]}, "highest_power_factor_over_relaxation_time_1e10_W_per_m_K2_s": {"300 K": 8.9, "600 K": 7.1, "900 K": 5.4}, "doping_at_that_power_factor_per_cm3": {"300 K": 1e+21, "600 K": 1e+21, "900 K": 1e+21}, "seebeck_coefficient_at_that_power_factor_microvolt_per_K": {"300 K": -217, "600 K": -229, "900 K": -229}, "gap_of_these_bands_eV": 1.62}, "ground_state": {"method": "r²SCAN", "program": "dft", "energy_above_hull_meV_per_atom": 72, "magnetic_order": "none"}, "notes_on_the_results": {"notes": ["The undoped crystal's own electrons and holes change the coefficient by 10 μV/K or more up to 10¹⁸ per cm³ at 900 K, and the second set's often at heavier doping and lower temperature too. Those values hang on the gap, and on giving electrons and holes the same relaxation time. r²SCAN usually makes a gap too narrow. HSE06 gives these bands a gap of 3.35 eV.", "The electrons are so heavy that they may hop rather than move in bands, which the calculation assumes.", "The bands have a gap of 1.62 eV, against a gap of 1.66 eV without spin–orbit coupling.", "Within 0.3 eV of their bottom, the conduction bands have minima at the zone-boundary point k = (0.5, 0.5, 0) (one valley). Here k is in the reciprocal axes of the conventional cell. Valleys with a barrier of under 15 meV between them count as one.", "The undoped values hang on the gap, and the coefficient above all on the assumption that electrons and holes have the same relaxation time. At 900 K the coefficient can be tens of μV/K off, since the sums count no state over 18 kT from the Fermi level. At 300 and 600 K the gap is too wide for the sums to give them.", "The highest power factor is sought among the dopings of 10¹⁷ to 10²¹ per cm³ that give the coefficient the carriers' own sign, and leave the Fermi level within 0.5 eV of the gap. At 300, 600 and 900 K it is still rising at one of those limits."]}, "run_times": {"this_property": ["r²SCAN+SOC single point with band energies, 2 runs (10 atoms, 60 k-points): 28 s (bands at 102 k-points) and 57 s (bands at 80 k-points) on 16 vCPUs (Intel Xeon).", "BoltzTraP2, band interpolation and Boltzmann transport (10 atoms, 10 bands, 150 irreducible k-points): 8 s on 4 vCPUs (Intel Xeon).", "BoltzTraP2, band interpolation and search for valleys (10 atoms, 10 bands, 150 irreducible k-points): 2 s on 4 vCPUs (Intel Xeon).", "Together these used 23 vCPU-minutes."]}}